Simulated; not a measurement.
{"formula": "La2MgCoSn", "space_group": "P4/mmm", "property": "Mössbauer parameters", "of": {"nucleus": "119Sn"}, "method": {"name": "r²SCAN", "program": "dft", "known_error": "In our tests its isomer shifts missed 27 measured ones by 0.12 mm/s on average, and its splittings were typically a quarter off, and too large for tin(II)."}, "notes": ["The parameters are for atoms at rest. Velocities are for the γ ray of 23.87 keV. The splitting has the sign of eQVzz, for the excited level's tabulated quadrupole moment Q of −132 mb (Stone, IAEA, INDC(NDS)-0833, 2021).", "The isomer shift is against CaSnO₃ or SnO₂, from the density at the nucleus by a straight line that is fitted to the measured shifts of 27 sites. How well it ranks similar crystals hasn't been tested.", "Spin–orbit coupling is left out, which can move the gradients at and beside Sn. In our tests it moved some heavy elements' by next to nothing, and Bi's in Bi₂Se₃ by over half.", "The remaining notes are on the crystal's structure and ground state.", "r²SCAN puts the magnetic metals Cr, Fe and Co too low in energy beside many of their compounds, so one that has been made can seem unstable, most of all where that element is among its competing phases."], "structure": {"cell": {"a": 5.15, "c": 5.029}, "sites": [["La", "2e", 0, 0.5, 0.5], ["Mg", "1a", 0, 0, 0], ["Co", "1b", 0, 0, 0.5], ["Sn", "1c", 0.5, 0.5, 0]], "relaxed_in": "r²SCAN", "starting_structure": "a calculated one from the Alexandria database"}, "values": {"sites": {"Sn": {"isomer_shift_mm_per_s": 1.99, "quadrupole_splitting_mm_per_s": 0.76, "Vzz_1e21_V_per_m2": -9.23, "asymmetry": 0, "Vzz_axis": "along c"}}}, "ground_state": {"method": "r²SCAN", "program": "dft", "energy_above_hull_meV_per_atom": 134, "magnetic_order": "none"}, "notes_on_the_results": {"notes": ["By Löwdin's projections, Sn's valence shell holds 1.51 s and 3.28 p electrons, of which the p orbital along the axis of Vzz holds 1.10 electrons, and the two across it 1.09 each on average. These counts move charge from anions to cations, so they compare only between sites with like neighbours, and to about 0.03 electron. In our tests an imbalance of under 0.2 electron followed the gradient poorly. In a few test crystals an s electron was worth about +3.6 mm/s of shift, and a p electron −0.4."]}, "run_times": {"this_property": ["r²SCAN single point with electric field gradients, 2 runs (5 atoms): 18 s (1,400 k-points) and 31 s (2,816 k-points) on 4 vCPUs (AMD EPYC).", "r²SCAN single point (5 atoms, 640 k-points): 12 s on 4 vCPUs (AMD EPYC).", "Together these used 4.1 vCPU-minutes."]}}